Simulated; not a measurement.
{"formula": "Rb3NaTl2Cl6", "space_group": "C2/m", "property": "Bader charges", "method": {"name": "r²SCAN+rVV10, with Bader's analysis of the density", "program": "our DFT code", "known_error": "In our tests on over 100 crystals, our DFT code's and VASP's mean charges of an element differed by 0.01 e in the median, and by about 0.3 e at most, in perchlorates, where our DFT code's match a calculation with all the electrons."}, "notes": ["A Bader charge is not an oxidation state: in a salt it's usually smaller, and in an alloy it also counts how the atoms share the space.", "Our own script averages the atoms' charges, and gives any maximum of the density on a bond between two like atoms of a non-metal or metalloid to those atoms.", "The values leave out spin–orbit coupling.", "The remaining notes are on the crystal's structure and ground state.", "Without spin–orbit coupling, the gap in r²SCAN+rVV10 of a halide of Tl or Pb is typically about 10% too narrow.", "With spin–orbit coupling a gap in r²SCAN+rVV10 is usually too narrow, so it needn't be nearer the real one than the gap without."], "values": {"mean_charges_e": {"Rb": 0.85, "Na": 0.9, "Tl": 0.71, "Cl": -0.81}, "mean_basin_volumes_Å3": {"Rb": 28.2, "Na": 10.2, "Tl": 32.4, "Cl": 36.5}}, "structure": {"cell": {"a": 7.825, "b": 13.485, "c": 7.663, "beta": 109.89}, "sites": [["Rb", "2a", 0, 0, 0], ["Rb", "4g", 0, 0.3255, 0], ["Na", "2d", 0, 0.5, 0.5], ["Tl", "4h", 0, 0.164, 0.5], ["Cl", "4i", 0.27, 0, 0.7368], ["Cl", "8j", 0.2303, 0.3451, 0.7289]], "relaxed_in": "r²SCAN+rVV10", "starting_structure": "a calculated one from the Alexandria database"}, "ground_state": {"method": "r²SCAN+rVV10", "program": "our DFT code", "energy_above_hull_meV_per_atom": 37, "magnetic_order": "none"}, "run_times": {"this_property": ["Our DFT code, r²SCAN+rVV10 single point with Bader charges (12 atoms, 5×5×5 k-mesh): 20 s on 16 vCPUs (Intel Xeon)."]}}